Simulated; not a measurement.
{"formula": "TlIn2IO8", "space_group": "Cmmm", "property": "orbital make-up of the electronic states", "method": {"name": "r²SCAN, with Löwdin's projections of the states", "program": "our DFT code", "known_error": "In our tests on 61 crystals, our DFT code and VASP agreed within 0.05 eV on a centre and 1 point on a share nine times in ten, but another choice of orbitals often changes a share by 10 to 60% of itself, and typically moves a centre by 0.1 eV, or by 0.3 for an early metal's d and 0.7 for a metal's p."}, "notes": ["Our DFT code projects the states on free atoms' orbitals, made orthogonal by Löwdin's method, and our own script averages over energy, so counts and shares are approximate.", "A shell's centre is the mean energy of the middle 80% of its filled states, over all its element's atoms, and its marks are the means around their 10% and 90% points. Its count includes its share of the bonds, so a formally empty shell has one too.", "What a shell has below the lowest energy that is counted, as in the 2s bands of N, O and F, is left out, so its count can be short.", "Energies are from the valence-band top, and states are counted down to −12 eV, or −17 for Tl 6s and In 5s. A shell may have gaps between its marks, so its centre is a mean and needn't be a level. Weight in a distant band can pull a mark far out, and the centre too.", "The shares of the highest filled and the lowest empty state are means over any states that are degenerate with them. Those within 0.3 eV can differ, since a flatter band nearby can outweigh that state.", "The rest of the states lies in shells that aren't named, such as most elements' outer s, or in no orbital, as between the atoms.", "These states are calculated without spin–orbit coupling, which would split I 5p, In 5p and Tl 6p.", "The remaining notes are on the crystal's structure and ground state.", "The gap of an oxide of Zn, Cd, In or tetravalent Sn in r²SCAN is often half the real one."], "values": {"filled_shells": {"Tl 6s": {"electrons_per_atom": 0.8, "centre_eV": -5.13, "lower_mark_eV": -6.6, "upper_mark_eV": -1.9}, "Tl 6p": {"electrons_per_atom": 0.7, "centre_eV": -2.94, "lower_mark_eV": -5.5, "upper_mark_eV": -1.4}, "In 5s": {"electrons_per_atom": 0.5, "centre_eV": -5.08, "lower_mark_eV": -8.0, "upper_mark_eV": -2.7}, "In 5p": {"electrons_per_atom": 0.7, "centre_eV": -3.57, "lower_mark_eV": -7.8, "upper_mark_eV": -1.4}, "I 5p": {"electrons_per_atom": 1.4, "centre_eV": -6.39, "lower_mark_eV": -7.2, "upper_mark_eV": -4.5}, "O 2p": {"electrons_per_atom": 4.9, "centre_eV": -2.29, "lower_mark_eV": -6.0, "upper_mark_eV": -0.5}}, "shares_within_0.3_eV_of_the_valence_band_top_percent": {"O 2p": 94, "Tl 6s": 1, "the rest": 4}, "shares_within_0.3_eV_of_the_conduction_band_bottom_percent": {"In 5s": 27, "O 2p": 21, "Tl 6s": 14, "In 5p": 1, "the rest": 37}, "shares_of_the_highest_filled_state_percent": {"O 2p": 87, "Tl 6s": 4, "the rest": 9}, "shares_of_the_lowest_empty_state_percent": {"In 5s": 31, "Tl 6s": 15, "O 2p": 14, "the rest": 39}}, "structure": {"cell": {"a": 6.629, "b": 6.887, "c": 6.774}, "sites": [["Tl", "2a", 0, 0, 0], ["In", "4l", 0, 0.5, 0.2526], ["I", "2d", 0, 0, 0.5], ["O", "4g", 0.3096, 0, 0], ["O", "4h", 0.2865, 0, 0.5], ["O", "8n", 0, 0.1858, 0.2968]], "relaxed_in": "r²SCAN", "starting_structure": "a calculated one from the Alexandria database"}, "ground_state": {"method": "r²SCAN", "program": "our DFT code", "energy_above_hull_meV_per_atom": 5, "magnetic_order": "none"}, "run_times": {"this_property": ["Our DFT code, r²SCAN single point with density of states (12 atoms, 180 k-points, 1,152-point k-mesh for the density of states): 21 s on 16 vCPUs (Intel Xeon)."]}}